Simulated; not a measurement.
{"formula": "MgSiAsP", "space_group": "I2_12_12_1", "property": "point defect", "of": {"defect": "Nb on Si's site"}, "method": {"name": "HSE06 supercell at one k-point, with the atoms held where r²SCAN left them after a search in PBEsol, and corrected for its size", "program": "VASP 6.6.1, with our DFT code for the band gap and the permittivities, and pydefect 0.10.1 for the correction"}, "notes": ["Charges from +1 to −3 were calculated, in a supercell of 48 atoms whose images lie 10.6 Å apart. There, at one mean-value k-point, away from Γ, VASP relaxed 20 defect structures with PBEsol, and then, with r²SCAN, the best at each charge that the defect held. A relaxation stops, often at its first step in the second functional, once it is predicted to gain under 4 meV more in the first or 8 meV in the second, and that gain is counted. One that runs out of steps may have up to 50 meV left. The size correction (after Kumagai and Oba) uses a static permittivity of 10.3 to 10.7 by axis.", "Where Nb has a partly filled d or f shell, its levels are less sure, since its structures and spins come from semilocal functionals, and a hybrid too can misplace such a shell.", "Each charge's spin was chosen at a k-point that splits degenerate levels, and in PBEsol unless another came close there, so a higher one may be the true one. Only the nearest neighbours are listed, so longer bonds may be left out.", "The remaining notes are on the crystal's structure and ground state.", "The gap in r²SCAN is typically 20 to 30% too narrow, by our tests."], "structure": {"cell": {"a": 5.78, "b": 5.853, "c": 10.44}, "sites": [["Mg", "4c", 0, 0.25, 0.1172], ["Si", "4c", 0, 0.25, 0.621], ["As", "4a", 0.2838, 0, 0.25], ["P", "4b", 0.25, 0.5452, 0]], "relaxed_in": "r²SCAN", "starting_structure": "a calculated one, made by putting other elements into a structure from the Materials Project or the Crystallography Open Database and relaxing it with the learned potential PET-OMat"}, "values": {"host_band_gap_eV": 1.89, "stable_charges": [1, 0, -1], "transition_levels": [{"charges": "+1/0", "above_valence_band_eV": 0.76, "below_conduction_band_eV": 1.13}, {"charges": "0/-1", "above_valence_band_eV": 1.72, "below_conduction_band_eV": 0.17}]}, "ground_state": {"method": "r²SCAN", "program": "our DFT code", "energy_above_hull_meV_per_atom": 5, "magnetic_order": "none"}, "notes_on_the_results": {"notes": ["VASP then ran HSE06 on three of the defect's structures and on the perfect cell, with the atoms held. Those are the states that were stable in r²SCAN or might become so, with any other spin that lay lowest in PBEsol but that neither of the two could hold, and the hybrid hasn't tested any other charge. The valence-band top is the perfect cell's highest level, moved by r²SCAN's step from its k-point to the true top, and the gap of 1.9 eV is HSE06's by our DFT code.", "As the Fermi level rises through the gap, the defect's charge goes from +1 to 0, then −1. (+1/0) lies 0.76 eV above the valence-band top and 1.13 eV below the conduction-band bottom. (0/−1) lies 1.72 eV above the valence-band top and 0.17 eV below the conduction-band bottom.", "Counting from the valence-band top, the study from r²SCAN's energies, in the same gap, has (+1/0) at 0.87 eV; (0/−1) at 1.77 eV.", "At a charge of +1, it has 2 P at 2.40 Å and 2 As at 2.46 Å, where Si had 2 P at 2.26 Å and 2 As at 2.35 Å. At a charge of 0, with one unpaired electron and 84% of the atoms' spin on one Nb, it has 2 P at 2.42 Å and 2 As at 2.49 Å, where Si had 2 P at 2.26 Å and 2 As at 2.35 Å. At a charge of −1, with two unpaired electrons and 87% of the atoms' spin on one Nb, it has 2 P at 2.44 Å and 2 As at 2.53 Å, where Si had 2 P at 2.26 Å and 2 As at 2.35 Å."], "on_the_method": {"known_error": "Twenty donors' levels were 0.13 eV from measured ones on average, but the eight deeper than 0.1 eV were 0.3 off and the worst 1.2."}}, "run_times": {"this_property": ["Our DFT code, r²SCAN single point (8 atoms, 72 k-points): 10 s on 4 vCPUs (AMD EPYC).", "Our DFT code, HSE06 single point with band energies (8 atoms, 4×4×4 k-mesh, bands at 3 k-points): 42 s on 16 vCPUs (AMD EPYC).", "Our DFT code, r²SCAN single point with band energies (8 atoms, 5×5×5 k-mesh, bands at 4 k-points): 11 s on 4 vCPUs (AMD EPYC).", "Our DFT code, r²SCAN DFPT Γ-point phonons, permittivity and Born charges with their ground state (8 atoms, 96 k-points, further k-points of its own for the field's response): 31 s on 16 vCPUs (AMD EPYC).", "pydefect, finite-size charge corrections, 26 runs: 2 to 3 s each on 4 vCPUs (AMD EPYC), summing to 65 s.", "Its runs, timed or not, include those on the perfect crystal, and the semilocal search for the defect's structures."]}}